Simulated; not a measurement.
{"material": "amorphous SiO₂/largely crystalline HfO₂ with an oxide layer of 75% Nb and 25% Ca", "family": "dipole layers between amorphous silica and largely crystalline hafnia", "design": {"dopant": "Ca", "codopant": "Nb", "share": 75}, "added_cations_1e14_per_cm2": {"Ca": 1.81, "Nb": 5.44}, "method": "Learned potentials made this structure. NEP89 quenched the two films, and PET-MAD relaxed them, and then, with every mass set to 25 u, melted the middle of the stack at 5000 K, held it at 3200 K for 4.5 ps, cooled it to 1400 K in 9 ps and then to 100 K, and relaxed it. r²SCAN at 500 eV (PAW, Γ point, dipole correction) then relaxed it for up to 12 steps, towards 0.12 eV/Å. Atoms tagged 0 stayed where the potentials put them, and those tagged 2 moved as one body. The undoped stacks' and crystalline oxides' values were calculated beforehand in the DFT code, with the same PAW files. A threshold shift is the vacuum step of a blank, which is the same stack with a layer of HfO₂, less this stack's.", "check_against_measurements": "This method missed its check: for six elements, differences between mean shifts were 0.32 V off, where 0.25 was allowed and predicting no change gives 0.44. That supports a large change's direction, and not its size. The other quantities are unchecked. No measured shift was compared for Ca. No measured shift was compared for Nb.", "limits": "There is no silicon channel, gate metal or fixed charge, and the layer was put at the interface by hand. The potentials have no explicit long-range electrostatics. PET-MAD's energies favour large dipoles more than r²SCAN's do, so it probably exaggerates differences between layers. The slab's free faces can set its gap. The melt's height is fixed by an assumed volume for each oxide, which the added thickness mostly repeats.", "note": "This is one small glass. Its step scatters from glass to glass by 0.6 to 1.2 V, depending on the layer, so only the mean of many is a prediction. A state's shares are as the DFT code divides it among the atoms, and another division would give other shares.", "zero_of_the_shifts": "The blank only adds HfO₂ to HfO₂, which should shift nothing, yet its vacuum step lies 0.26 ± 0.05 V from that of the stack with no layer, for an unknown cause. So the zero of these shifts is unsure by about that much, and those from the blank were mostly more negative than the measured ones.", "threshold_shift_of_all_cells_V": {"mean": -0.289, "standard_error": 0.073, "cells": 126, "mean_from_the_stack_with_no_layer": -0.029}, "r2SCAN": {"vacuum_step_hafnia_less_silica_eV": -1.738, "slab_gap_eV": 3.096, "highest_filled_state_shares": {"O": 0.95, "Si": 0.04, "Hf": 0.0, "Nb": 0.0, "Ca": 0.02}, "lowest_empty_state_shares": {"O": 0.3, "Si": 0.0, "Hf": 0.04, "Nb": 0.65, "Ca": 0.0}, "threshold_shift_V": 0.167, "largest_force_left_eV_per_angstrom": 0.358, "dopants": {"Ca": {"effective_coordination_number": 4.72, "oxygen_bond_angstrom": 2.398, "share_of_its_oxygens_on_Si": 0.2, "share_of_its_oxygens_on_Hf": 0.4}, "Nb": {"effective_coordination_number": 4.34, "oxygen_bond_angstrom": 1.904, "share_of_its_oxygens_on_Si": 0.17, "share_of_its_oxygens_on_Hf": 0.52}}, "Si_O_Si_bridges": 45, "oxygens_on_one_Si": 6, "O_O_bonds": 0}, "structure_from_the_learned_potentials": {"cell_angstrom": [10.5, 10.5, 30.0], "elements": "O Si Si O O Si Si O O Si O O O O O O Si Si O O O O O Si O O O O O Si O O Si Si Si O O O O O Si O Si O O Si O Si O O O O O O Si Si Si O Si O Si O O O O O Si Si Si O O O O O O O Hf O O Hf Hf O Hf O Hf O O Hf O O O Hf O O Hf O Hf O O Hf O O O O Hf O O O Hf Hf O O O Hf O Hf O Hf O O O Hf O Hf O Hf O O O Hf O O Hf O O Hf O Hf O O O Hf O O O O Nb O Nb O O Nb Ca Ca O O O O Nb O O O O Nb O O O O Nb", "tags": "0111011010010010000011001111000001011000110100110100011000110100110110001221211212112121121222211112112222122112222121112112211212111221221121221111111111111111111111111", "positions_angstrom": [[3.617, 1.126, 7.603], [0.356, 2.336, 11.394], [8.274, 1.162, 12.034], [8.065, 1.017, 10.43], [2.63, 7.328, 5.776], [4.486, 5.367, 12.15], [2.901, 1.28, 11.649], [6.095, 4.151, 6.013], [4.088, 5.945, 13.603], [1.507, 3.139, 6.399], [9.418, 0.23, 6.23], [2.072, 8.392, 10.207], [2.141, 4.634, 6.16], [0.182, 6.115, 6.222], [6.005, 2.781, 10.361], [10.441, 2.784, 6.066], [6.279, 2.517, 6.203], [1.749, 6.162, 6.552], [7.219, 9.412, 7.081], [8.988, 1.961, 8.153], [2.526, 10.264, 11.898], [0.723, 3.788, 10.818], [2.459, 2.173, 5.502], [8.832, 9.543, 7.182], [5.418, 4.063, 12.508], [4.45, 8.596, 11.205], [9.135, 8.008, 10.824], [4.854, 3.881, 18.495], [9.32, 8.074, 6.786], [2.61, 7.685, 8.872], [4.846, 8.746, 6.543], [6.202, 2.205, 7.802], [6.778, 5.261, 7.003], [8.818, 8.556, 12.296], [9.443, 6.507, 7.158], [0.106, 1.276, 10.191], [6.935, 1.895, 12.618], [1.699, 2.822, 7.994], [9.465, 6.393, 8.789], [7.808, 2.2, 5.751], [1.444, 5.081, 11.473], [5.456, 6.269, 11.171], [3.26, 8.761, 6.319], [0.708, 6.317, 10.748], [5.09, 1.649, 5.486], [9.194, 1.832, 6.528], [2.898, 1.613, 10.074], [2.877, 8.766, 11.557], [9.324, 9.931, 8.681], [8.831, 5.438, 11.415], [3.969, 6.852, 9.185], [2.619, 8.9, 7.797], [6.53, 4.688, 8.503], [10.056, 8.061, 13.26], [5.64, 2.582, 11.908], [3.077, 2.262, 8.63], [6.088, 8.315, 7.449], [6.265, 6.781, 6.959], [9.578, 6.446, 10.43], [1.63, 2.015, 12.341], [3.602, 1.123, 5.972], [4.341, 1.694, 12.23], [8.343, 5.433, 6.659], [1.749, 6.509, 8.159], [8.681, 10.164, 12.488], [7.496, 7.857, 12.928], [5.746, 3.326, 8.88], [9.258, 0.905, 9.345], [5.08, 7.508, 10.171], [5.972, 8.356, 9.082], [3.092, 10.142, 5.469], [4.138, 3.494, 8.73], [6.611, 7.957, 18.846], [0.289, 7.954, 22.507], [0.337, 9.705, 24.462], [8.986, 0.695, 19.698], [1.703, 9.704, 22.987], [7.027, 2.398, 16.987], [1.163, 7.325, 15.529], [6.952, 2.697, 23.006], [7.683, 9.773, 19.137], [5.541, 0.952, 22.517], [5.441, 4.378, 20.33], [1.497, 2.708, 20.85], [9.544, 4.448, 24.098], [9.176, 8.364, 19.342], [8.396, 9.701, 24.528], [7.98, 6.416, 19.325], [4.582, 3.593, 15.68], [8.063, 4.447, 22.719], [1.327, 7.878, 18.632], [6.952, 6.198, 23.005], [3.139, 9.702, 24.522], [8.398, 6.201, 24.527], [1.703, 2.703, 22.985], [6.642, 9.614, 20.88], [0.332, 7.831, 20.39], [3.907, 1.111, 18.536], [5.286, 0.768, 16.008], [6.955, 9.699, 23.001], [1.159, 9.684, 20.875], [3.822, 8.157, 18.822], [5.582, 2.697, 24.478], [5.536, 4.446, 22.519], [1.702, 6.204, 22.987], [2.818, 7.954, 22.703], [10.007, 4.861, 15.183], [8.066, 7.949, 22.714], [9.542, 7.95, 24.097], [0.475, 4.437, 20.384], [6.754, 5.71, 14.824], [5.538, 7.943, 22.519], [8.397, 2.697, 24.531], [9.544, 0.95, 24.096], [5.583, 6.195, 24.478], [4.732, 5.53, 15.422], [0.286, 4.452, 22.506], [0.334, 1.097, 20.344], [9.621, 3.017, 20.121], [1.62, 6.225, 20.791], [0.339, 2.703, 24.463], [7.949, 2.58, 19.028], [4.04, 9.89, 20.437], [4.285, 4.451, 24.1], [5.581, 9.699, 24.468], [2.798, 6.383, 18.645], [7.305, 4.535, 19.107], [2.82, 0.951, 22.701], [9.121, 6.164, 17.611], [4.285, 7.95, 24.1], [6.648, 6.31, 20.898], [8.348, 10.157, 17.176], [5.12, 1.162, 20.471], [2.816, 4.456, 22.704], [0.338, 6.201, 24.464], [5.0, 2.456, 17.194], [0.291, 0.957, 22.506], [4.286, 0.95, 24.098], [8.632, 7.785, 15.64], [6.801, 2.652, 20.814], [8.069, 0.95, 22.711], [5.204, 7.97, 20.355], [3.14, 2.702, 24.514], [3.14, 6.204, 24.519], [6.649, 9.575, 15.004], [3.868, 9.59, 14.04], [10.155, 4.765, 16.986], [6.477, 0.96, 18.917], [1.001, 7.021, 13.79], [4.241, 2.83, 20.81], [4.243, 6.069, 20.095], [7.396, 0.72, 15.93], [8.523, 4.42, 13.359], [10.224, 8.489, 17.045], [5.302, 7.618, 15.73], [1.137, 4.922, 18.407], [2.338, 7.832, 12.771], [1.086, 5.236, 13.076], [4.608, 9.47, 15.566], [9.463, 2.305, 12.279], [9.595, 6.041, 20.44], [3.14, 9.668, 16.848], [1.248, 0.395, 18.667], [2.922, 10.001, 18.706], [3.458, 5.97, 16.884], [9.387, 3.237, 17.534], [8.478, 1.365, 14.739], [3.076, 5.026, 11.364], [7.119, 7.611, 14.779]]}, "structure_after_r2SCAN": {"cell_angstrom": [10.5, 10.5, 30.0], "elements": "O Si Si O O Si Si O O Si O O O O O O Si Si O O O O O Si O O O O O Si O O Si Si Si O O O O O Si O Si O O Si O Si O O O O O O Si Si Si O Si O Si O O O O O Si Si Si O O O O O O O Hf O O Hf Hf O Hf O Hf O O Hf O O O Hf O O Hf O Hf O O Hf O O O O Hf O O O Hf Hf O O O Hf O Hf O Hf O O O Hf O Hf O Hf O O O Hf O O Hf O O Hf O Hf O O O Hf O O O O Nb O Nb O O Nb Ca Ca O O O O Nb O O O O Nb O O O O Nb", "tags": "0111011010010010000011001111000001011000110100110100011000110100110110001221211212112121121222211112112222122112222121112112211212111221221121221111111111111111111111111", "positions_angstrom": [[3.617, 1.126, 7.603], [0.429, 2.373, 11.305], [8.352, 1.244, 11.964], [8.078, 0.989, 10.396], [2.63, 7.328, 5.776], [4.665, 5.434, 12.166], [2.935, 1.266, 11.649], [6.095, 4.151, 6.013], [4.397, 6.186, 13.562], [1.507, 3.139, 6.399], [9.418, 0.23, 6.23], [2.101, 8.398, 10.221], [2.141, 4.634, 6.16], [0.182, 6.115, 6.222], [6.046, 2.824, 10.366], [10.441, 2.784, 6.066], [6.279, 2.517, 6.203], [1.749, 6.162, 6.552], [7.219, 9.412, 7.081], [8.988, 1.961, 8.153], [2.657, 10.235, 11.933], [0.93, 3.8, 10.774], [2.459, 2.173, 5.502], [8.832, 9.543, 7.182], [5.538, 4.098, 12.561], [4.458, 8.485, 11.261], [9.321, 8.086, 10.852], [5.577, 4.577, 18.472], [9.32, 8.074, 6.786], [2.61, 7.685, 8.872], [4.846, 8.746, 6.543], [6.202, 2.205, 7.802], [6.778, 5.261, 7.003], [9.023, 8.704, 12.301], [9.443, 6.507, 7.158], [0.145, 1.298, 10.123], [6.961, 1.826, 12.58], [1.699, 2.822, 7.994], [9.465, 6.393, 8.789], [7.808, 2.2, 5.751], [1.594, 5.122, 11.443], [5.606, 6.24, 11.086], [3.26, 8.761, 6.319], [0.813, 6.311, 10.688], [5.09, 1.649, 5.486], [9.194, 1.832, 6.528], [2.904, 1.583, 10.066], [2.886, 8.708, 11.6], [9.324, 9.931, 8.681], [8.945, 5.534, 11.454], [3.969, 6.852, 9.185], [2.619, 8.9, 7.797], [6.53, 4.688, 8.503], [10.171, 8.127, 13.335], [5.694, 2.622, 11.915], [3.077, 2.262, 8.63], [6.088, 8.315, 7.449], [6.265, 6.781, 6.959], [9.681, 6.499, 10.425], [1.615, 1.945, 12.318], [3.602, 1.123, 5.972], [4.341, 1.811, 12.202], [8.343, 5.433, 6.659], [1.749, 6.509, 8.159], [8.991, 10.336, 12.477], [7.613, 8.205, 12.944], [5.746, 3.326, 8.88], [9.28, 0.904, 9.324], [5.108, 7.48, 10.159], [5.972, 8.356, 9.082], [3.092, 10.142, 5.469], [4.138, 3.494, 8.73], [7.09, 8.83, 18.79], [0.838, 8.841, 22.455], [0.887, 10.592, 24.409], [9.466, 1.583, 19.6], [2.253, 10.59, 22.934], [7.51, 3.114, 16.868], [1.383, 7.338, 15.713], [7.502, 3.583, 22.953], [8.177, 10.655, 19.053], [6.09, 1.838, 22.464], [5.994, 5.231, 20.293], [1.994, 3.607, 20.798], [10.093, 5.334, 24.045], [9.67, 9.241, 19.28], [8.945, 10.588, 24.475], [8.488, 7.31, 19.292], [4.79, 4.195, 15.753], [8.613, 5.333, 22.666], [1.777, 8.75, 18.571], [7.502, 7.084, 22.953], [3.688, 10.588, 24.469], [8.947, 7.088, 24.475], [2.252, 3.589, 22.932], [7.183, 10.494, 20.823], [0.827, 8.718, 20.333], [4.358, 1.931, 18.591], [5.72, 1.472, 15.988], [7.505, 10.585, 22.948], [1.759, 10.559, 20.769], [4.259, 9.0, 18.89], [6.132, 3.584, 24.425], [6.086, 5.333, 22.466], [2.251, 7.09, 22.934], [3.368, 8.84, 22.65], [10.22, 5.642, 14.988], [8.616, 8.835, 22.661], [10.092, 8.836, 24.044], [0.944, 5.318, 20.322], [7.03, 6.294, 15.12], [6.087, 8.829, 22.466], [8.946, 3.583, 24.478], [10.094, 1.837, 24.044], [6.132, 7.082, 24.425], [5.028, 6.105, 15.435], [0.836, 5.339, 22.453], [0.807, 2.023, 20.288], [10.128, 3.88, 20.008], [2.135, 7.112, 20.725], [0.889, 3.589, 24.41], [8.434, 3.464, 18.905], [4.568, 10.744, 20.467], [4.835, 5.337, 24.047], [6.131, 10.586, 24.416], [3.251, 7.234, 18.687], [7.883, 5.429, 19.07], [3.37, 1.838, 22.648], [9.66, 7.007, 17.591], [4.835, 8.836, 24.047], [7.18, 7.196, 20.857], [8.82, 10.96, 17.064], [5.64, 2.033, 20.439], [3.366, 5.342, 22.651], [0.888, 7.088, 24.411], [5.47, 3.124, 17.216], [0.841, 1.843, 22.453], [4.836, 1.836, 24.045], [8.874, 8.49, 15.704], [7.346, 3.508, 20.747], [8.618, 1.836, 22.658], [5.718, 8.836, 20.326], [3.689, 3.589, 24.461], [3.689, 7.091, 24.466], [6.99, 10.214, 14.998], [4.036, 10.331, 14.141], [10.688, 5.704, 16.841], [6.941, 1.812, 18.836], [0.99, 6.97, 13.945], [4.773, 3.712, 20.804], [4.784, 6.889, 20.036], [7.769, 1.416, 15.812], [8.863, 4.488, 13.412], [10.624, 9.165, 16.949], [5.497, 8.296, 15.576], [1.578, 5.781, 18.383], [2.313, 7.823, 12.845], [1.213, 5.257, 13.033], [4.934, 10.187, 15.571], [9.485, 2.456, 12.092], [10.1, 6.945, 20.417], [3.573, 10.464, 16.95], [1.72, 1.359, 18.641], [3.333, 10.837, 18.805], [3.925, 6.668, 16.992], [9.896, 4.213, 17.442], [8.724, 2.23, 14.579], [3.231, 5.1, 11.417], [7.376, 8.183, 14.832]]}, "run_times": ["melt and quench of 2 cells with the learned potential PET-MAD, 64 runs (169 atoms): 3,051 to 6,367 s each on 4 vCPUs (AMD EPYC).", "r²SCAN relaxation, 128 runs (169 atoms): 98 to 828 s each on 16 vCPUs (AMD EPYC, Intel Xeon).", "HSE06 single point, 3 runs (169 atoms): 492 to 898 s each on 16 vCPUs (AMD EPYC, Intel Xeon)."]}